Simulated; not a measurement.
{"formula": "SbSI", "space_group": "Pnma", "property": "electronic permittivity and Born charges", "method": {"name": "HSE06 perturbation theory, with the ions held, on the structure from r²SCAN+rVV10", "program": "dft", "known_error": "In our tests of HSE06 on 19 crystals without moments, the electronic permittivity was typically 2% from the measured one, and at worst 35% too low."}, "notes": ["The indices and the reflectance, at normal incidence, hold well below the gap and above the vibrations, and the polarisability is by Clausius and Mossotti's relation. A single permittivity is a mean over directions, and the single index and the reflectance follow from the mean electronic permittivity. The principal indices are listed lowest first, and the birefringence is their spread.", "Tensors have x along a and y in the plane of a and b, and a Born tensor is that of the atom at its site's listed position, with a row for each direction of the field.", "The structure's stability wasn't tested in HSE06.", "The values leave out spin–orbit coupling.", "The remaining notes are on the crystal's structure and ground state.", "The gap in r²SCAN+rVV10 is typically 20 to 30% too narrow, by our tests.", "With spin–orbit coupling a gap in r²SCAN+rVV10 is usually too narrow, so it needn't be nearer the real one than the gap without."], "caution": "Some of these results are doubtful; see the notes after them.", "values": {"electronic_permittivity": 8.68, "refractive_index": 2.95, "principal_refractive_indices": [2.473, 2.885, 3.407], "birefringence": 0.934, "reflectance_below_the_gap": 0.243, "electronic_polarisability_Å3_per_formula_unit": 15.5, "electronic_permittivity_tensor": [[6.11, 0, 0], [0, 11.6, 0], [0, 0, 8.32]], "born_charges_e": [{"site": "Sb", "mean": 4.4, "tensor": [[2.12, 0, -0.12], [0, 7.15, 0], [0.94, 0, 3.92]]}, {"site": "S", "mean": -2.29, "tensor": [[-0.98, 0, 0.05], [0, -4.02, 0], [0.99, 0, -1.88]]}, {"site": "I", "mean": -2.1, "tensor": [[-1.14, 0, 0.66], [0, -3.14, 0], [0.99, 0, -2.03]]}]}, "measured": ["Measured on SbSI (phase not stated): electronic permittivity 10 (along c, 295 K).", "Measured on SbSI (phase not stated): refractive index 3.8 (greatest principal value).", "Measured on SbSI (phase not stated): refractive index 2.7 (least principal value)."], "structure": {"cell": {"a": 8.635, "b": 4.087, "c": 10.226}, "sites": [["Sb", "4c", 0.1172, 0.25, 0.1241], ["S", "4c", 0.3458, 0.25, 0.455], ["I", "4c", 0.0094, 0.25, 0.673]], "relaxed_in": "r²SCAN+rVV10", "starting_structure": "a calculated one from the Materials Project"}, "ground_state": {"method": "r²SCAN+rVV10", "program": "dft", "energy_above_hull_meV_per_atom": 0, "magnetic_order": "none"}, "notes_on_the_results": {"notes": ["Those differ slightly, which adds to the error of any difference between the runs, and can by itself fail a check.", "The field's first k-mesh was too coarse, so HSE06's response is from a finer one.", "The remaining notes are on the crystal's structure and ground state.", "The crystal's relaxation began in space group Pna2_1 with 12 atoms in the primitive cell, and ended within 0.03 Å of the higher symmetry of space group Pnma.", "Only estimates put some other structures of this formula higher, so one may still be lower. They rest on stored DFT results in the DFT code's r²SCAN, shifted by a fit to the scale of the DFT code's r²SCAN+rVV10. Only the shift depends on structures that a learned potential relaxed."]}, "run_times": {"this_property": ["HSE06 single point (12 atoms, 12 k-points): 21 s on 16 vCPUs (Intel Xeon).", "HSE06 DFPT permittivity and Born charges with their ground state (12 atoms, 12 k-points): 15 min on 16 vCPUs (Intel Xeon).", "r²SCAN DFPT permittivity and Born charges with their ground state (12 atoms, 12 k-points): 4.2 min on 4 vCPUs (Intel Xeon).", "r²SCAN DFPT permittivity and Born charges with their ground state (12 atoms, 40 k-points, further k-points of its own for the field's response): 52 s on 16 vCPUs (Intel Xeon).", "HSE06 DFPT permittivity and Born charges with their ground state (12 atoms, 72 k-points, further k-points of its own for the field's response): 3.5 min on 32 vCPUs (Intel Xeon).", "Together these used 6.6 vCPU-hours."]}}